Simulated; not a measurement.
{"material": "amorphous SiO₂/largely crystalline HfO₂ with an oxide layer of 75% Sn and 25% La", "family": "dipole layers between amorphous silica and largely crystalline hafnia", "design": {"dopant": "Sn", "codopant": "La", "share": 25}, "added_cations_1e14_per_cm2": {"La": 1.81, "Sn": 5.44}, "method": "Learned potentials made this structure. NEP89 quenched the two films, and PET-MAD relaxed them, and then, with every mass set to 25 u, melted the middle of the stack at 5000 K, held it at 3200 K for 4.5 ps, cooled it to 1400 K in 9 ps and then to 100 K, and relaxed it. r²SCAN at 500 eV (PAW, Γ point, dipole correction) then relaxed it for up to 12 steps, towards 0.12 eV/Å. Atoms tagged 0 stayed where the potentials put them, and those tagged 2 moved as one body. The undoped stacks' and crystalline oxides' values were calculated beforehand in the DFT code, with the same PAW files. A threshold shift is the vacuum step of a blank, which is the same stack with a layer of HfO₂, less this stack's.", "check_against_measurements": "This method missed its check: for six elements, differences between mean shifts were 0.32 V off, where 0.25 was allowed and predicting no change gives 0.44. That supports a large change's direction, and not its size. The other quantities are unchecked. No measured shift was compared for Sn.", "limits": "There is no silicon channel, gate metal or fixed charge, and the layer was put at the interface by hand. The potentials have no explicit long-range electrostatics. PET-MAD's energies favour large dipoles more than r²SCAN's do, so it probably exaggerates differences between layers. The slab's free faces can set its gap. The melt's height is fixed by an assumed volume for each oxide, which the added thickness mostly repeats.", "note": "This is one small glass. Its step scatters from glass to glass by 0.6 to 1.2 V, depending on the layer, so only the mean of many is a prediction. A state's shares are as the DFT code divides it among the atoms, and another division would give other shares.", "zero_of_the_shifts": "The blank only adds HfO₂ to HfO₂, which should shift nothing, yet its vacuum step lies 0.26 ± 0.05 V from that of the stack with no layer, for an unknown cause. So the zero of these shifts is unsure by about that much, and those from the blank were mostly more negative than the measured ones. This layer's mean shift is negative from the blank and positive from the stack with no layer, so the calculation doesn't show which way it moves a threshold.", "threshold_shift_of_all_cells_V": {"mean": -0.218, "standard_error": 0.074, "cells": 124, "mean_from_the_stack_with_no_layer": 0.048}, "r2SCAN": {"vacuum_step_hafnia_less_silica_eV": -1.611, "slab_gap_eV": 3.403, "highest_filled_state_shares": {"Si": 0.01, "O": 0.94, "Hf": 0.04, "La": 0.0, "Sn": 0.0}, "lowest_empty_state_shares": {"Si": 0.03, "O": 0.62, "Hf": 0.04, "La": 0.02, "Sn": 0.28}, "threshold_shift_V": -0.531, "largest_force_left_eV_per_angstrom": 0.07, "dopants": {"La": {"effective_coordination_number": 5.67, "oxygen_bond_angstrom": 2.452, "share_of_its_oxygens_on_Si": 0.18, "share_of_its_oxygens_on_Hf": 0.64}, "Sn": {"effective_coordination_number": 4.59, "oxygen_bond_angstrom": 1.994, "share_of_its_oxygens_on_Si": 0.48, "share_of_its_oxygens_on_Hf": 0.29}}, "Si_O_Si_bridges": 42, "oxygens_on_one_Si": 12, "O_O_bonds": 0}, "structure_from_the_learned_potentials": {"cell_angstrom": [10.5, 10.5, 30.0], "elements": "Si Si O O O Si O Si Si O O Si O O Si O O O O O O Si O O Si Si Si Si O O O Si O O O O Si O Si O O O O O Si O O O Si O O Si O Si O O Si O O O Si O Si O O O O O Si O Si O Hf O Hf O O O O O O O O O Hf Hf Hf Hf O O O O O O O Hf Hf Hf O O O O O Hf Hf O O O O Hf O Hf O O O Hf O Hf Hf O Hf O O Hf O O O O Hf Hf Hf O Hf O O O O O Hf O Hf O O O O O La O Sn O O Sn Sn O Sn O Sn Sn O O O O O La O O O", "tags": "11010011101110000100101101000010011000100000001101111100010111110011101111111111112121212122211211222122222122221212212212121221212111212111122211111111111111111111111", "positions_angstrom": [[9.019, 6.33, 12.052], [5.7, 7.51, 9.766], [6.332, 1.3, 5.443], [5.06, 4.044, 13.348], [5.314, 8.679, 8.65], [4.929, 1.329, 6.296], [4.249, 1.859, 12.056], [7.873, 3.867, 10.811], [4.92, 5.299, 14.369], [9.841, 3.925, 7.17], [6.465, 3.161, 11.24], [10.213, 0.348, 14.359], [1.123, 3.719, 11.704], [1.359, 10.039, 5.689], [8.41, 9.022, 7.637], [3.289, 8.158, 5.87], [5.456, 6.79, 6.666], [7.861, 5.34, 11.499], [3.045, 9.826, 7.882], [9.927, 9.384, 7.208], [4.504, 6.52, 10.235], [8.284, 3.799, 7.632], [0.54, 1.269, 11.261], [6.333, 5.418, 15.231], [10.483, 0.13, 6.335], [0.832, 10.287, 11.755], [7.74, 1.018, 6.217], [6.879, 6.454, 7.361], [4.402, 2.863, 6.377], [0.426, 1.409, 7.205], [4.527, 6.762, 13.752], [3.821, 6.833, 6.649], [3.861, 0.31, 5.606], [6.426, 1.709, 13.471], [7.402, 2.525, 18.715], [8.003, 7.577, 7.032], [0.567, 2.962, 7.596], [3.082, 6.84, 8.127], [0.202, 2.75, 10.795], [7.867, 2.301, 7.204], [8.279, 9.181, 9.229], [9.19, 0.723, 5.463], [6.716, 6.516, 8.98], [3.444, 5.372, 6.022], [4.472, 10.071, 8.656], [1.948, 3.514, 7.022], [9.044, 1.248, 13.709], [4.312, 0.063, 10.17], [2.856, 9.693, 6.252], [8.676, 7.881, 11.652], [9.168, 3.008, 11.239], [3.421, 5.795, 9.304], [6.2, 8.172, 11.092], [7.813, 2.069, 14.322], [8.104, 3.951, 9.223], [0.556, 2.949, 9.214], [3.469, 4.04, 6.972], [3.601, 5.12, 15.364], [7.447, 10.14, 6.999], [0.112, 9.343, 10.626], [5.556, 2.73, 12.514], [4.851, 9.883, 12.69], [1.302, 5.317, 11.561], [10.37, 5.998, 11.244], [3.98, 4.497, 8.477], [5.157, 0.792, 7.83], [2.155, 5.513, 10.214], [8.193, 10.353, 11.473], [3.921, 0.297, 11.707], [7.414, 4.981, 6.936], [9.0, 9.171, 10.676], [2.435, 10.222, 11.913], [7.62, 6.71, 20.408], [1.856, 9.946, 17.238], [7.638, 1.366, 20.438], [7.987, 4.928, 19.431], [5.812, 0.315, 20.63], [6.031, 8.048, 20.935], [9.676, 10.205, 15.71], [6.729, 10.179, 17.437], [4.445, 2.85, 18.869], [9.789, 1.391, 18.587], [2.441, 9.604, 24.549], [5.952, 2.738, 20.944], [2.439, 2.92, 23.023], [6.104, 4.034, 19.357], [5.938, 8.168, 23.029], [2.604, 9.285, 18.899], [4.189, 6.765, 22.543], [5.338, 5.146, 17.83], [9.441, 9.6, 24.554], [7.689, 9.287, 22.736], [2.438, 1.544, 24.496], [9.47, 7.455, 20.819], [6.988, 7.529, 18.663], [4.191, 0.254, 24.12], [10.25, 7.032, 17.356], [9.39, 3.605, 18.489], [2.44, 6.794, 24.498], [0.69, 9.287, 22.733], [0.692, 6.766, 22.542], [1.065, 6.355, 16.017], [0.689, 4.037, 22.73], [5.939, 2.92, 23.023], [7.69, 0.253, 24.122], [2.437, 4.352, 24.55], [7.688, 6.767, 22.542], [10.349, 5.634, 18.814], [4.188, 1.516, 22.539], [7.69, 5.504, 24.122], [0.692, 1.515, 22.537], [9.44, 2.919, 23.023], [9.406, 2.582, 20.857], [5.941, 4.348, 24.552], [4.262, 8.076, 19.0], [4.189, 5.504, 24.124], [7.691, 1.515, 22.539], [6.002, 9.38, 19.179], [0.69, 5.503, 24.121], [9.44, 6.79, 24.496], [0.783, 1.843, 20.25], [4.19, 4.038, 22.735], [2.435, 8.003, 20.915], [9.44, 8.169, 23.027], [9.436, 8.706, 17.834], [4.193, 9.29, 22.732], [9.44, 1.539, 24.492], [9.329, 4.082, 16.616], [2.441, 8.17, 23.026], [4.112, 1.466, 20.33], [0.69, 0.254, 24.119], [1.22, 7.767, 18.687], [4.156, 6.737, 20.47], [0.9, 3.277, 18.865], [5.939, 9.598, 24.557], [7.581, 1.769, 15.879], [9.44, 4.35, 24.55], [2.493, 2.706, 20.937], [8.762, 10.471, 17.497], [8.348, 6.561, 16.461], [0.873, 6.667, 20.322], [5.941, 1.538, 24.49], [7.69, 4.038, 22.733], [5.937, 6.789, 24.498], [1.902, 5.941, 12.89], [2.644, 5.566, 19.902], [5.479, 1.553, 16.852], [3.116, 2.325, 16.564], [2.448, 0.614, 15.822], [2.73, 8.601, 14.643], [9.18, 6.238, 13.657], [6.354, 6.665, 16.962], [2.424, 6.66, 14.598], [5.783, 5.528, 20.637], [6.815, 9.394, 12.453], [4.305, 0.113, 18.67], [4.732, 8.78, 14.645], [8.462, 5.086, 15.09], [1.061, 1.235, 14.625], [4.977, 7.886, 16.406], [0.148, 9.829, 13.153], [6.709, 8.836, 14.291], [4.326, 0.154, 15.354], [2.775, 4.264, 17.685], [7.994, 10.136, 19.623], [2.158, 0.334, 20.103], [8.049, 3.613, 13.92]]}, "structure_after_r2SCAN": {"cell_angstrom": [10.5, 10.5, 30.0], "elements": "Si Si O O O Si O Si Si O O Si O O Si O O O O O O Si O O Si Si Si Si O O O Si O O O O Si O Si O O O O O Si O O O Si O O Si O Si O O Si O O O Si O Si O O O O O Si O Si O Hf O Hf O O O O O O O O O Hf Hf Hf Hf O O O O O O O Hf Hf Hf O O O O O Hf Hf O O O O Hf O Hf O O O Hf O Hf Hf O Hf O O Hf O O O O Hf Hf Hf O Hf O O O O O Hf O Hf O O O O O La O Sn O O Sn Sn O Sn O Sn Sn O O O O O La O O O", "tags": "11010011101110000100101101000010011000100000001101111100010111110011101111111111112121212122211211222122222122221212212212121221212111212111122211111111111111111111111", "positions_angstrom": [[9.065, 6.346, 12.054], [5.703, 7.509, 9.764], [6.332, 1.3, 5.443], [5.15, 4.09, 13.409], [5.314, 8.679, 8.65], [4.929, 1.329, 6.296], [4.341, 1.878, 12.117], [7.915, 3.88, 10.818], [5.026, 5.377, 14.394], [9.841, 3.925, 7.17], [6.535, 3.162, 11.304], [10.356, 0.429, 14.318], [1.173, 3.708, 11.713], [1.359, 10.039, 5.689], [8.41, 9.022, 7.637], [3.289, 8.158, 5.87], [5.456, 6.79, 6.666], [7.909, 5.357, 11.5], [3.045, 9.826, 7.882], [9.927, 9.384, 7.208], [4.508, 6.523, 10.234], [8.284, 3.799, 7.632], [0.568, 1.269, 11.238], [6.434, 5.504, 15.266], [10.483, 0.13, 6.335], [0.897, 10.299, 11.732], [7.74, 1.018, 6.217], [6.879, 6.454, 7.361], [4.402, 2.863, 6.377], [0.426, 1.409, 7.205], [4.633, 6.822, 13.742], [3.821, 6.833, 6.649], [3.861, 0.31, 5.606], [6.512, 1.791, 13.6], [7.563, 2.682, 18.725], [8.003, 7.577, 7.032], [0.567, 2.962, 7.596], [3.082, 6.84, 8.127], [0.24, 2.757, 10.796], [7.867, 2.301, 7.204], [8.279, 9.181, 9.229], [9.19, 0.723, 5.463], [6.716, 6.516, 8.98], [3.444, 5.372, 6.022], [4.472, 10.071, 8.656], [1.948, 3.514, 7.022], [9.148, 1.298, 13.691], [4.353, 0.103, 10.164], [2.856, 9.693, 6.252], [8.726, 7.892, 11.626], [9.213, 3.032, 11.246], [3.428, 5.797, 9.302], [6.225, 8.142, 11.099], [7.952, 2.118, 14.375], [8.104, 3.951, 9.223], [0.556, 2.949, 9.214], [3.469, 4.04, 6.972], [3.704, 5.216, 15.39], [7.447, 10.14, 6.999], [0.167, 9.348, 10.606], [5.637, 2.761, 12.593], [4.942, 9.909, 12.669], [1.353, 5.305, 11.581], [10.423, 5.995, 11.278], [3.98, 4.497, 8.477], [5.157, 0.792, 7.83], [2.17, 5.507, 10.216], [8.249, 10.358, 11.466], [3.991, 0.331, 11.71], [7.414, 4.981, 6.936], [9.054, 9.184, 10.652], [2.501, 10.256, 11.9], [7.776, 6.866, 20.417], [2.034, 10.079, 17.217], [7.771, 1.538, 20.456], [8.136, 5.086, 19.457], [5.964, 0.477, 20.657], [6.187, 8.205, 20.945], [9.908, 10.358, 15.728], [6.86, 10.282, 17.448], [4.613, 2.986, 18.847], [9.989, 1.553, 18.571], [2.598, 9.762, 24.559], [6.095, 2.907, 20.948], [2.596, 3.078, 23.034], [6.254, 4.198, 19.361], [6.095, 8.327, 23.039], [2.758, 9.441, 18.895], [4.346, 6.924, 22.553], [5.467, 5.325, 17.864], [9.597, 9.758, 24.564], [7.845, 9.446, 22.746], [2.595, 1.702, 24.506], [9.618, 7.624, 20.832], [7.13, 7.677, 18.675], [4.348, 0.413, 24.131], [10.371, 7.221, 17.357], [9.54, 3.769, 18.522], [2.596, 6.952, 24.509], [0.846, 9.445, 22.743], [0.849, 6.924, 22.552], [1.158, 6.507, 15.999], [0.846, 4.195, 22.741], [6.096, 3.079, 23.034], [7.847, 0.411, 24.132], [2.594, 4.51, 24.56], [7.844, 6.926, 22.553], [10.487, 5.816, 18.816], [4.345, 1.674, 22.55], [7.846, 5.662, 24.132], [0.848, 1.674, 22.548], [9.596, 3.078, 23.033], [9.554, 2.746, 20.853], [6.097, 4.507, 24.563], [4.419, 8.231, 18.999], [4.346, 5.662, 24.134], [7.847, 1.674, 22.549], [6.158, 9.537, 19.212], [0.847, 5.661, 24.131], [9.596, 6.949, 24.506], [0.93, 1.995, 20.245], [4.346, 4.196, 22.746], [2.594, 8.168, 20.915], [9.596, 8.328, 23.038], [9.538, 8.887, 17.808], [4.349, 9.448, 22.742], [9.596, 1.698, 24.502], [9.45, 4.203, 16.641], [2.597, 8.328, 23.036], [4.26, 1.628, 20.337], [0.847, 0.413, 24.13], [1.338, 7.953, 18.691], [4.31, 6.898, 20.476], [1.054, 3.465, 18.891], [6.096, 9.756, 24.568], [7.792, 1.764, 15.94], [9.597, 4.508, 24.561], [2.652, 2.853, 20.936], [8.896, 10.673, 17.474], [8.456, 6.688, 16.476], [1.025, 6.837, 20.315], [6.097, 1.696, 24.501], [7.847, 4.196, 22.744], [6.093, 6.947, 24.509], [1.984, 5.919, 12.903], [2.793, 5.746, 19.896], [5.594, 1.623, 16.845], [3.217, 2.428, 16.554], [2.541, 0.748, 15.78], [2.813, 8.654, 14.594], [9.213, 6.304, 13.659], [6.473, 6.829, 16.974], [2.519, 6.719, 14.572], [5.931, 5.682, 20.649], [6.894, 9.355, 12.427], [4.465, 0.265, 18.697], [4.803, 8.863, 14.623], [8.556, 5.185, 15.132], [1.222, 1.324, 14.488], [5.07, 8.005, 16.393], [0.226, 9.852, 13.142], [6.788, 8.863, 14.276], [4.412, 0.242, 15.327], [2.914, 4.387, 17.699], [8.144, 10.332, 19.615], [2.301, 0.491, 20.085], [8.184, 3.668, 14.011]]}, "run_times": ["melt and quench of 2 cells with the learned potential PET-MAD, 64 runs (167 atoms): 2,199 to 6,487 s each on 4 vCPUs (AMD EPYC, Intel Xeon).", "r²SCAN relaxation, 127 runs (167 atoms): 126 to 1,233 s each on 16 vCPUs (AMD EPYC, Intel Xeon).", "HSE06 single point, 4 runs (167 atoms): 661 to 1,401 s each on 16 vCPUs (AMD EPYC, Intel Xeon)."]}